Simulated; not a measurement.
{"formula": "Fe(IO3)3", "space_group": "P6_3", "property": "surface energy and band edges", "of": {"face": "(0 0 0 1)", "terminations": ["Fe, with 3 O at 0.58 Å beneath it as cut", "3 I, with 3 O at 0.48 Å beneath it as cut"]}, "method": {"name": "r²SCAN on a slab", "program": "dft"}, "notes": ["The cut breaks 4.0 Fe–O (2.00 Å) bonds per nm², for the two new faces together.", "The slab's two sides differ, so its energy and stress are their means, and any pair of numbers is in the order of the terminations.", "The slab is bare and stoichiometric. A learned potential (PET-OMat) chose its cut.", "The values leave out spin–orbit coupling.", "The remaining notes are on the crystal's structure and ground state.", "r²SCAN can choose the wrong magnetic order, or give one to a crystal that really has none."], "caution": "Some of these results are doubtful; see the notes after them.", "structure": {"cell": {"a": 9.277, "c": 5.251}, "sites": [["Fe", "2b", "1/3", "2/3", 0], ["I", "6c", 0.0216, 0.3363, 0.3621], ["O", "6c", 0.0503, 0.2229, 0.1112], ["O", "6c", 0.1273, 0.5466, 0.2169], ["O", "6c", 0.1885, 0.7115, 0.7705]], "relaxed_in": "r²SCAN", "starting_structure": "a calculated one from the Materials Project", "slab": {"atoms": 78, "thickness_A": 15.8, "surface_cell": {"a": 9.28, "b": 9.28, "gamma": 120.0}}}, "values": {"mean_surface_energy_J_per_m2": null, "ionisation_energy_eV": null, "electron_affinity_eV": null}, "ground_state": {"method": "r²SCAN", "program": "dft", "energy_above_hull_meV_per_atom": 0, "magnetic_order": "antiferromagnetic"}, "notes_on_the_results": {"notes": ["Those differ slightly, which adds to the error of any difference between the runs, and can by itself fail a check.", "As cut, the slab has an electric field inside, from a polar cut or from charge that passes between its sides, and it wasn't relaxed. Another termination of this face needn't have one. Such a field tilts a slab's levels, and makes its energy depend on its thickness. So its figures are unreliable, and none is given as a value.", "The remaining notes are on the crystal's structure and ground state.", "Without a U, the gap in r²SCAN of a compound with moments on an open d shell can be several times too narrow."], "on_the_method": {"known_error": "None applies, since it gives no value."}}, "run_times": {"this_property": ["The learned potential PET-OMat, first guess at the structure, which DFT may not use (26 atoms): 12 s on 4 vCPUs (AMD EPYC).", "The learned potential PET-OMat, screening and relaxations of candidate slabs, 5 runs: from 1.9 min (at most 96 atoms, 1 face) to 14 min (at most 200 atoms, 8 faces) on 16 vCPUs, summing to 25 min.", "r²SCAN relaxation in a fixed cell, 5 runs (spin-polarised, cell with vacuum): from 1.9 min (52 atoms, 8 k-points, 10 steps) to 5.5 min (130 atoms, 4 k-points, 9 steps) on 16 vCPUs (AMD EPYC), summing to 15 min.", "r²SCAN single point, 13 runs (spin-polarised): from 11 s (26 atoms, 36 k-points) to 5.0 min (26 atoms, 684 k-points) on 16 vCPUs, summing to 21 min.", "r²SCAN single point (26 atoms, 28 k-points, spin-polarised): 61 s on 4 vCPUs (AMD EPYC).", "r²SCAN single point (130 atoms, 36 k-points, spin-polarised, cell with vacuum): 19 min on 32 vCPUs (Intel Xeon).", "r²SCAN single point with band energies, 3 runs (spin-polarised): from 15 s (26 atoms, 36 k-points, bands at 1 k-point) to 10 min (130 atoms, 8 k-points, bands at 22 k-points, cell with vacuum) on 16 vCPUs (AMD EPYC), summing to 14 min.", "HSE06 single point with band energies (26 atoms, 36 k-points, bands at 7 k-points, spin-polarised): 3.0 min on 16 vCPUs (AMD EPYC).", "HSE06 single point, 2 runs (spin-polarised, cell with vacuum): 3.8 min (52 atoms, 6 k-points) and 4.6 min (78 atoms, 3 k-points) on 16 vCPUs (AMD EPYC).", "r²SCAN single point (78 atoms, 9 k-points, spin-polarised, cell with vacuum): 17 min on 32 vCPUs (Intel Xeon).", "r²SCAN single point (78 atoms, 36 k-points, spin-polarised, cell with vacuum): 13 min on 16 vCPUs (AMD EPYC).", "Together these used 46 vCPU-hours.", "These runs were for 5 cuts of its faces together."]}}